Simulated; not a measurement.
{"formula": "Zn3V2O8", "space_group": "Cmce", "property": "core-level binding energy in X-ray photoemission", "of": {"line": "V 2p3/2"}, "method": {"name": "HSE06 without the valence electrons' spin–orbit coupling, with a core electron taken out of one atom in a supercell of 104 atoms, and the valence electrons relaxed (ΔSCF)", "program": "dft", "known_error": "In our tests without moments, this calculation in HSE06 put 15 measured lines of elements past Ti too low by 0.4 to 2.8 eV, so only differences between one element's crystals should be set against measurements."}, "notes": ["The hole leaves the supercell charged. The DFT code adds 0.42 eV for its periodic images, with the electrons' permittivity of 4.5 to 4.6 that it gives in r²SCAN.", "Counted from the valence band's top, an energy tells as much of that top as of the atom's charge, and a spectrum that is counted from the Fermi level would lie higher.", "The energies are the calculation's own, with no measured line to set their scale. In the supercell, the DFT code's search for a lower state of the electrons was off. Satellites, vibrations and surfaces are left out.", "The remaining notes are on the crystal's structure and ground state.", "In our tests on thirteen oxides of pentavalent V, the gap in r²SCAN was from 13% narrower than the measured one to 30% wider, and more often wider."], "values": {"binding_energy_from_the_valence_band_top_eV": 514.14, "counted_from": "the valence band's top"}, "structure": {"cell": {"a": 6.052, "b": 11.54, "c": 8.243}, "sites": [["Zn", "4a", 0, 0, 0], ["Zn", "8e", 0.25, 0.1361, 0.25], ["V", "8f", 0, 0.1223, 0.6202], ["O", "8f", 0, 0.0005, 0.7547], ["O", "8f", 0, 0.2501, 0.2277], ["O", "16g", 0.2284, 0.1183, 0.5011]], "relaxed_in": "r²SCAN", "starting_structure": "a calculated one from the Materials Project"}, "ground_state": {"method": "r²SCAN", "program": "dft", "energy_above_hull_meV_per_atom": 0, "magnetic_order": "none"}, "notes_on_the_results": {"notes": ["The same calculation in plain r²SCAN gives 517.19 eV. Part of that difference is the core's own, and alike in all of the element's crystals."]}, "run_times": {"this_property": ["HSE06 single point (26 atoms, 3×3×3 k-mesh): 46 s on 16 vCPUs (AMD EPYC).", "r²SCAN DFPT permittivity and Born charges with their ground state (26 atoms, 45 k-points): 1.7 min on 16 vCPUs (AMD EPYC).", "pydefect, image-charge correction: 1 s on 4 vCPUs (Intel Xeon).", "HSE06 ΔSCF core-level binding energy from a ground state and a spin-polarised core-hole run (104 atoms, 4 k-points): 42 min on 32 vCPUs (AMD EPYC).", "r²SCAN single point (26 atoms, 16 k-points): 11 s on 4 vCPUs (AMD EPYC).", "r²SCAN ΔSCF core-level binding energy from a ground state and a spin-polarised core-hole run (104 atoms, 4 k-points): 66 s on 16 vCPUs (AMD EPYC).", "Together these used 24 vCPU-hours."]}}